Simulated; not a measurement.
{"formula": "PdSeF6", "space_group": "R-3", "property": "electric field gradients and quadrupole couplings", "method": {"name": "r²SCAN", "program": "dft", "known_error": "In our tests on 74 crystals, none a known magnet or with a U, 83 quadrupole couplings lay typically 10% from the measured ones, but small ones can be far off, and in four salts with nearly degenerate d orbitals Fe's Mössbauer splittings were mostly 1.6 to 3 times too large."}, "notes": ["The gradients are for atoms at rest. Vzz is the tensor's principal value of largest size.", "The gradients are those of the magnetic state, whose order, uneven filling of the orbitals or slight distortion can give a site a gradient or an asymmetry that the structure's symmetry forbids. Where it makes a site's atoms differ, the largest is given.", "The remaining notes are on the crystal's structure and ground state.", "r²SCAN can choose the wrong magnetic order, or give one to a crystal that really has none."], "caution": "The crystal's structure or ground state is in some doubt; see the notes after the results.", "values": {"sites": {"Pd": {"Vzz_1e21_V_per_m2": null}, "Se": {"Vzz_1e21_V_per_m2": -0.48, "asymmetry": 0.56}, "F": {"Vzz_1e21_V_per_m2": 17.0, "asymmetry": 0.24, "Vzz_axis": "at 12° to its shortest bond (to Se)"}}}, "structure": {"cell": {"a": 5.18, "c": 14.426}, "sites": [["Pd", "3a", 0, 0, 0], ["Se", "3b", 0, 0, 0.5], ["F", "18f", 0.0135, 0.3106, 0.5782]], "relaxed_in": "r²SCAN", "starting_structure": "a calculated one from the Alexandria database"}, "ground_state": {"method": "r²SCAN", "program": "dft", "energy_above_hull_meV_per_atom": 121, "magnetic_order": "antiferromagnetic"}, "notes_on_the_results": {"notes": ["In 10²¹ V/m², Vzz comes out as −0.46 (asymmetry 0.13) at Pd. That isn't given as a value, since it's what is left of large parts that cancel, on which our codes have disagreed.", "By Löwdin's projections, F's p orbital along the axis of Vzz holds 1.68 electrons, and the two across it 1.94 each on average. These counts move charge from anions to cations, so they compare only between sites with like neighbours, and to about 0.03 electron. In our tests such counts followed large changes of a gradient, but not always those of about 10%.", "The remaining notes are on the crystal's structure and ground state.", "In its magnetic order, a distortion strains the crystal by up to 0.3%, which is averaged out in the structure that is given.", "Without a U, the gap in r²SCAN of a compound with moments on an open d shell can be several times too narrow."]}, "run_times": {"this_property": ["r²SCAN single point with electric field gradients (16 atoms, 196 k-points, spin-polarised): 32 s on 16 vCPUs (AMD EPYC).", "r²SCAN single point (16 atoms, 196 k-points, spin-polarised): 43 s on 16 vCPUs (AMD EPYC).", "Together these used 20 vCPU-minutes."]}}